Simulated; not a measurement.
{"formula": "ScZrW4", "space_group": "F-43m", "property": "Bader charges", "method": {"name": "r²SCAN, with Bader's analysis of the density", "program": "our DFT code", "known_error": "In our tests on over 100 crystals, our DFT code's and VASP's mean charges of an element differed by 0.01 e in the median, and by about 0.3 e at most, in perchlorates, where our DFT code's match a calculation with all the electrons."}, "notes": ["A Bader charge is not an oxidation state: in a salt it's usually smaller, and in an alloy it also counts how the atoms share the space.", "Our own script averages the atoms' charges, and gives any maximum of the density on a bond between two like atoms of a non-metal or metalloid to those atoms.", "Electrons between the atoms, as in an electride, count as an atom's unless the density has a maximum there.", "The values leave out spin–orbit coupling."], "structure": {"cell": {"a": 7.615}, "sites": [["Sc", "4a", 0, 0, 0], ["Zr", "4c", 0.25, 0.25, 0.25], ["W", "16e", 0.6253, 0.6253, 0.6253]], "relaxed_in": "r²SCAN", "starting_structure": "a calculated one from the Alexandria database"}, "values": {"mean_charges_e": {"Sc": 1.58, "Zr": 1.47, "W": -0.76}, "mean_basin_volumes_Å3": {"Sc": 10.8, "Zr": 14.8, "W": 21.2}}, "ground_state": {"method": "r²SCAN", "program": "our DFT code", "energy_above_hull_meV_per_atom": 37, "magnetic_order": "none"}, "run_times": {"this_property": ["Our DFT code, r²SCAN single point with Bader charges (6 atoms, 9×9×9 k-mesh): 18 s on 4 vCPUs (AMD EPYC)."]}}